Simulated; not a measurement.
{"formula": "K2UTiN4", "space_group": "P2/m", "property": "electric field gradients and quadrupole couplings", "method": {"name": "r²SCAN", "program": "dft", "known_error": "In our tests on 74 crystals, 83 quadrupole couplings of various elements lay typically 10% from the measured ones, and within 25% four times in five, though small ones can be far off."}, "notes": ["The gradients are for atoms at rest. Vzz is the tensor's principal value of largest size. A coupling is the size of eQVzz/h, for the isotope's tabulated quadrupole moment Q (Stone, IAEA, INDC(NDS)-0833, 2021). A site's number counts its element's sites in the structure's order.", "Spin–orbit coupling is left out, which can move the gradients at and beside U. In our tests it moved some heavy elements' by next to nothing, and Bi's in Bi₂Se₃ by over half.", "The remaining notes are on the crystal's structure and ground state.", "In our tests against measurement, r²SCAN bound U₂N₃ too strongly, by 0.12 to 0.15 eV per atom, though it had UN's formation energy right.", "With spin–orbit coupling a gap in r²SCAN is usually too narrow, so it needn't be nearer the real one than the gap without."], "values": {"sites": {"K1": {"Vzz_1e21_V_per_m2": -5.97, "asymmetry": 0.09, "isotope": "39K", "quadrupole_coupling_size_MHz": 8.71, "highest_NQR_line_MHz": 4.36}, "K2": {"Vzz_1e21_V_per_m2": -6.3, "asymmetry": 0.12, "isotope": "39K", "quadrupole_coupling_size_MHz": 9.18, "highest_NQR_line_MHz": 4.6}, "U": {"Vzz_1e21_V_per_m2": null}, "Ti": {"Vzz_1e21_V_per_m2": -7.58, "asymmetry": 0.55, "isotope": "49Ti", "quadrupole_coupling_size_MHz": 45.3, "highest_NQR_line_MHz": 9.39}, "N1": {"Vzz_1e21_V_per_m2": 1.43, "asymmetry": 0.01, "Vzz_axis": "at 78° to its shortest bond (to Ti)", "isotope": "14N", "quadrupole_coupling_size_MHz": 0.706, "highest_NQR_line_MHz": 0.531}, "N2": {"Vzz_1e21_V_per_m2": -1.1, "asymmetry": 0.13, "Vzz_axis": "at 12° to its shortest bond (to U)", "isotope": "14N", "quadrupole_coupling_size_MHz": 0.541, "highest_NQR_line_MHz": 0.423}}}, "structure": {"cell": {"a": 5.546, "b": 3.397, "c": 6.579, "beta": 106.01}, "sites": [["K", "1a", 0, 0, 0], ["K", "1e", 0.5, 0.5, 0], ["U", "1f", 0, 0.5, 0.5], ["Ti", "1g", 0.5, 0, 0.5], ["N", "2m", 0.2342, 0, 0.6648], ["N", "2n", 0.2753, 0.5, 0.3373]], "relaxed_in": "r²SCAN", "starting_structure": "a calculated one from the Alexandria database"}, "ground_state": {"method": "r²SCAN", "program": "dft", "energy_above_hull_meV_per_atom": 28, "magnetic_order": "none"}, "notes_on_the_results": {"notes": ["In 10²¹ V/m², Vzz comes out as +70.3 (asymmetry 0.30) at U. That isn't given as a value, since the f shell may be partly filled, and this calculation can't be relied on for which of its orbitals are filled.", "By Löwdin's projections, N1's p orbital along the axis of Vzz holds 1.37 electrons, and the two across it 1.38 each on average; N2's p orbital along the axis of Vzz holds 1.37 electrons, and the two across it 1.40 each on average. These counts move charge from anions to cations, so they compare only between sites with like neighbours, and to about 0.03 electron. In our tests an imbalance of under 0.2 electron followed the gradient poorly.", "The remaining notes are on the crystal's structure and ground state.", "At its size, the gap in r²SCAN is typically 20 to 40% too narrow, by our tests, and can be under half the real one."]}, "run_times": {"this_property": ["r²SCAN single point with electric field gradients (8 atoms, 320 k-points): 40 s on 4 vCPUs (Intel Xeon).", "r²SCAN single point (8 atoms, 320 k-points): 37 s on 4 vCPUs (Intel Xeon).", "Together these used 5.1 vCPU-minutes."]}}